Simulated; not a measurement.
{"formula": "PtO2", "space_group": "Pnnm", "property": "infrared spectrum", "method": {"name": "r²SCAN, from the harmonic vibrations at Γ and the Born charges", "program": "dft", "known_error": "In our tests of r²SCAN on 200 measured infrared and Raman lines of 41 crystals, half of the frequencies were within 1.6% and nine in ten within 7%, soft ones worst, but no intensity was compared with a measurement."}, "notes": ["By symmetry, the optical modes are 2Ag + 2B1g + B2g + B3g, seen in Raman spectra alone; B1u + 3B2u + 3B3u, seen in infrared spectra alone; and 2Au, seen in neither.", "The lines are at their harmonic, transverse frequencies. Stability away from Γ wasn't calculated. Intensities are areas, averaged over directions and for a mole of the formula as it's written. A relative one has the largest as 100, and is null where symmetry forbids the line. Brackets give the direction of the field that is absorbed. Only the main shares of the kinetic energy are given. A line with no motion named may still stretch bonds.", "The values leave out spin–orbit coupling.", "The remaining notes are on the crystal's structure and ground state.", "The measured crystal that matches it was made under high pressure, and may be only metastable at normal pressure."], "caution": "Some of these results are doubtful; see the notes after them.", "structure": {"cell": {"a": 4.53, "b": 4.51, "c": 3.147}, "sites": [["Pt", "2a", 0, 0, 0], ["O", "4g", 0.2621, 0.3578, 0]], "relaxed_in": "r²SCAN", "starting_structure": "a measured one from the Crystallography Open Database"}, "values": {"infrared_active_lines": 7, "strongest_line_cm-1": 676, "its_intensity_km_per_mol": 341, "total_intensity_km_per_mol": 950, "highest_polar_longitudinal_frequency_cm-1": 731, "lines": [{"frequency_cm-1": 177, "symmetry": "Au", "relative_intensity": null, "raman_active": false, "kinetic_energy": "Pt 97%"}, {"frequency_cm-1": 216, "symmetry": "B2u (∥ b)", "relative_intensity": 2, "raman_active": false, "kinetic_energy": "Pt 80%, O 20%"}, {"frequency_cm-1": 220, "symmetry": "B3u (∥ a)", "relative_intensity": 5, "raman_active": false, "kinetic_energy": "Pt 99%"}, {"frequency_cm-1": 255, "symmetry": "Ag", "relative_intensity": null, "raman_active": true, "kinetic_energy": "O 100%"}, {"frequency_cm-1": 358, "symmetry": "B2u (∥ b)", "relative_intensity": 4, "raman_active": false, "kinetic_energy": "O 75%, Pt 25%"}, {"frequency_cm-1": 378, "symmetry": "B1g", "relative_intensity": null, "raman_active": true, "kinetic_energy": "O 100%"}, {"frequency_cm-1": 378, "symmetry": "B3u (∥ a)", "relative_intensity": 2, "raman_active": false, "kinetic_energy": "O 92%"}, {"frequency_cm-1": 571, "symmetry": "B3g", "relative_intensity": null, "raman_active": true, "kinetic_energy": "O 100%", "motion": "stretches Pt–O"}, {"frequency_cm-1": 587, "symmetry": "B2g", "relative_intensity": null, "raman_active": true, "kinetic_energy": "O 100%", "motion": "stretches Pt–O"}, {"frequency_cm-1": 663, "symmetry": "Au", "relative_intensity": null, "raman_active": false, "kinetic_energy": "O 97%", "motion": "stretches Pt–O"}, {"frequency_cm-1": 676, "symmetry": "B1u (∥ c)", "relative_intensity": 100, "raman_active": false, "kinetic_energy": "O 86%", "motion": "stretches Pt–O"}, {"frequency_cm-1": 688, "symmetry": "B2u (∥ b)", "relative_intensity": 88, "raman_active": false, "kinetic_energy": "O 91%", "motion": "stretches Pt–O"}, {"frequency_cm-1": 702, "symmetry": "Ag", "relative_intensity": null, "raman_active": true, "kinetic_energy": "O 100%", "motion": "stretches Pt–O"}, {"frequency_cm-1": 709, "symmetry": "B3u (∥ a)", "relative_intensity": 77, "raman_active": false, "kinetic_energy": "O 93%", "motion": "stretches Pt–O"}, {"frequency_cm-1": 712, "symmetry": "B1g", "relative_intensity": null, "raman_active": true, "kinetic_energy": "O 100%", "motion": "stretches Pt–O"}]}, "ground_state": {"method": "r²SCAN", "program": "dft", "energy_above_hull_meV_per_atom": 0, "magnetic_order": "none"}, "notes_on_the_results": {"notes": ["The second strongest line, at 688 cm⁻¹, is 88% as strong as the strongest, so a small error could make them change places.", "The Born charges, as means over directions and each element's atoms, are 2.59 for Pt and −1.29 for O.", "The remaining notes are on the crystal's structure and ground state.", "In our tests on compounds of Rh, Ir, Pd, Pt or Au with oxygen or a halogen, so narrow a gap in r²SCAN was typically 45 to 65% narrower than HSE06's, which may itself be too wide."]}, "run_times": {"this_property": ["r²SCAN DFPT Γ-point phonons, permittivity and Born charges with their ground state (6 atoms, 350 k-points, further k-points of its own for the field's response): 16 s on 16 vCPUs (AMD EPYC)."]}}